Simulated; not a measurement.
{"formula": "Mn(PO4)(OH)", "space_group": "P-1", "property": "refractive index and optical absorption", "method": {"name": "r²SCAN+U by independent particles, moved to HSE06's gap, without excitons, local fields, phonons or spin–orbit coupling", "program": "dft", "known_error": "We have no test on magnets, and in our tests on 54 other crystals with direct gaps over 1.2 eV, it missed the refractive index measured below the gap by 3% on average."}, "notes": ["In a magnet one shift for all transitions is crude, and those within an ion's own shell, which colour many such crystals, are missing.", "The onsets share the error of HSE06's gap. In our tests on 44 magnetic insulators of 3d metals, HSE06 missed the measured gap, mostly an edge of absorption, by 0.7 eV on average, and was usually too wide.", "The remaining notes are on the crystal's structure and ground state.", "In our tests on oxides, the gap in r²SCAN with a U missed measured ones by 0.5 eV on average, and was about as often too wide as too narrow.", "r²SCAN+U can choose the wrong magnetic order, or give one to a crystal that really has none."], "structure": {"cell": {"a": 5.094, "b": 5.094, "c": 7.023, "alpha": 106.29, "beta": 107.32, "gamma": 100.7}, "sites": [["Mn", "1a", 0, 0, 0], ["Mn", "1b", 0, 0, 0.5], ["H", "2i", 0.3102, 0.9294, 0.3028], ["P", "2i", 0.3231, 0.6742, 0.7553], ["O", "2i", 0.1096, 0.6876, 0.8689], ["O", "2i", 0.1032, 0.9103, 0.2547], ["O", "2i", 0.2461, 0.3721, 0.5935], ["O", "2i", 0.3193, 0.8931, 0.6383], ["O", "2i", 0.3694, 0.2467, 0.0848]], "relaxed_in": "r²SCAN+U (U = 1.7 eV on Mn)", "starting_structure": "a calculated one from the Alexandria database"}, "values": {"refractive_index_at_long_wavelengths": 2.09, "electronic_permittivity": 4.35, "refractive_index_at_589_nm": 2.21, "refractive_index_at_589_nm_by_polarisation": {"at 29° from b": 2.15, "at 20° from a": 2.22, "at 39° from c": 2.26}, "birefringence_at_long_wavelengths": 0.08, "birefringence_at_589_nm": 0.114, "abbe_number": null, "onset_of_direct_absorption_at_1_per_μm_eV": 2.85, "onset_above_band_gap_eV": 0.21, "onset_of_direct_absorption_at_10_per_μm_eV": 3.41, "direct_absorption_at_589_nm_per_μm": 0, "efficiency_of_an_ideal_solar_cell_0.5_μm_thick_by_direct_absorption_percent": 6.0}, "ground_state": {"method": "r²SCAN+U", "program": "dft", "energy_above_hull_meV_per_atom": 9, "magnetic_order": "ferromagnetic"}, "notes_on_the_results": {"notes": ["Every transition is moved up by 1.15 eV, which makes the least direct gap 2.66 eV, as in HSE06. The band gap in HSE06 is 2.64 eV, and without a phonon or the flip of a spin nothing is absorbed between the two.", "The transition across r²SCAN+U's least direct gap, at Γ, is forbidden or nearly so: its Kane energy 2|p|²/m is under 0.01 eV. The first transition at that point whose mean Kane energy is 1 eV or more lies 2.25 eV higher.", "Some polarisation reaches 1 per μm at 2.81 eV, and at 3.06 eV all of them do, a spread of 0.25 eV. The first polarisation lies at 4° from c and the last at 10° from b, 82° apart.", "Up to 10 eV, the mean ε₂, smoothed by 0.1 eV, has peaks of 5.3 at 4.8 eV and 4.0 at 6.2 eV.", "The mean index rises by 0.1246 from 656 to 486 nm, for an Abbe number of 9.7, which doesn't count, since the crystal absorbs at or near those wavelengths.", "Sunlight (AM1.5G) offers 4.6 mA/cm² above the band gap of 2.64 eV, of which a film 500 nm thick on a mirror, with no reflection at its front, absorbs 2.8. With only the radiative loss of a perfect absorber with that gap, a film's efficiency would be 6.0%.", "The remaining notes are on the crystal's structure and ground state.", "The gap depends on the magnetic order: on the k-points of the final runs in r²SCAN+U, an order with opposed spins at +1.1 meV per Mn has a gap about 0.3 eV wider than the given order's."]}, "run_times": {"this_property": ["HSE06 single point with band energies (16 atoms, 48 k-points, bands at 4 k-points, spin-polarised): 21 s on 16 vCPUs (AMD EPYC).", "r²SCAN+U single point with independent-particle optics (16 atoms, 288 k-points, 72-point k-mesh for the optics, 104 bands, k·p interpolation between the k-points, spin-polarised): 65 s on 16 vCPUs (Intel Xeon).", "r²SCAN+U single point with independent-particle optics (16 atoms, 288 k-points, 1 k-point for the optics, 32 empty bands, spin-polarised): 47 s on 16 vCPUs (Intel Xeon).", "Together these used 35 vCPU-minutes."]}}